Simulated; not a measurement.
{"formula": "LaCuO3", "space_group": "P2_1/c", "property": "refractive index and optical absorption", "method": {"name": "r²SCAN by independent particles, moved to HSE06's gap, without excitons, local fields, phonons or spin–orbit coupling", "program": "dft"}, "notes": ["The onsets share the error of HSE06's gap. In our one test on a compound with trivalent Cu, Ag or Au, the mixed-valent AgO, HSE06's gap was a few tenths of an eV narrower than the measured one, though it often overstates other metals' gaps between d levels.", "Coordinates of k are in the reciprocal axes of the conventional cell.", "The remaining notes are on the crystal's structure and ground state.", "In our tests on oxides and fluorides of Cu or Ag that is beyond divalent, the gap in r²SCAN was typically 45 to 65% narrower than HSE06's, which may itself be too wide."], "caution": "Some of these results are doubtful; see the notes after them.", "values": {"refractive_index_at_long_wavelengths": 2.23, "electronic_permittivity": 4.96, "refractive_index_at_589_nm": 2.42, "refractive_index_at_589_nm_by_polarisation": {"at 6° from c": 2.16, "along b": 2.44, "nearly perpendicular to the bc plane": 2.64}, "birefringence_at_long_wavelengths": 0.375, "birefringence_at_589_nm": 0.483, "abbe_number": null, "onset_of_direct_absorption_at_1_per_μm_eV": 2.7, "onset_above_band_gap_eV": 0.02, "onset_of_direct_absorption_at_10_per_μm_eV": 2.83, "direct_absorption_at_589_nm_per_μm": 0, "efficiency_of_an_ideal_solar_cell_0.5_μm_thick_by_direct_absorption_percent": 8.6}, "structure": {"cell": {"a": 7.138, "b": 4.978, "c": 9.357, "beta": 115.57}, "sites": [["La", "4e", 0.2179, 0.2389, 0.1317], ["Cu", "4e", 0.4098, 0.7199, 0.0313], ["O", "4e", 0.1491, 0.7231, 0.5166], ["O", "4e", 0.3218, 0.0983, 0.4197], ["O", "4e", 0.4794, 0.0011, 0.8344]], "relaxed_in": "r²SCAN", "starting_structure": "a calculated one from the Alexandria database"}, "ground_state": {"method": "r²SCAN", "program": "dft", "energy_above_hull_meV_per_atom": 130, "magnetic_order": "none"}, "notes_on_the_results": {"notes": ["The shift to HSE06's gap, of 1.45 eV, is probably set by d or f levels. It would then be false for the other transitions, and this spectrum far from the real one.", "Every transition is moved up by 1.45 eV, which makes the least direct gap 2.70 eV, as in HSE06. That is also its band gap, to within 0.02 eV.", "The transition across r²SCAN's least direct gap, at a point near k = (0.23, 0.32, 0.03), is weak: its Kane energy 2|p|²/m is 0.03 eV, as a mean over polarisations. No transition at that point up to 3.0 eV higher has a mean Kane energy of 1 eV.", "The polarisations' onsets lie close together: their spread, from where one reaches 1 per μm to where all do, is 0.06 eV.", "Up to 10 eV, the mean ε₂, smoothed by 0.1 eV, has peaks of 3.9 at 3.2 eV, 5.8 at 4.8 eV and 3.2 at 7.0 eV.", "The mean index rises by 0.2580 from 656 to 486 nm, for an Abbe number of 5.5, which doesn't count, since the crystal absorbs at or near those wavelengths.", "Sunlight (AM1.5G) offers 4.2 mA/cm² above the band gap of 2.68 eV, of which a film 500 nm thick on a mirror, with no reflection at its front, absorbs 4.0. With only the radiative loss of a perfect absorber with that gap, a film's efficiency would be 8.6%. That is as uncertain as the absorption near the edge.", "The shift exceeds the gap that it corrects, so the strength of the absorption near the edge is uncertain. r²SCAN misplaces the f levels of La, so the transitions from or to them are unreliable.", "If this gap lies between the filled and the empty d levels of Cu, HSE06 may overstate it, since in pyrite it sets such levels over 1 eV farther apart than GW does (Zhang and Jiang, 2021, Front. Chem. 9, 747972). The onsets would then be too high, and the index too low.", "In hindsight, the test on AgO probably shows no error of HSE06's.", "The remaining notes are on the crystal's structure and ground state.", "The crystal lies 130 meV per atom above another structure of this formula, a measured one (COD 1551940) in space group R-3c."], "on_the_method": {"known_error": "In our test on pyrite, in which so large a shift was set by d levels, this method put the edge of absorption over 1 eV too high."}}, "run_times": {"this_property": ["HSE06 single point with band energies (20 atoms, 48 k-points, bands at 6 k-points): 47 s on 16 vCPUs (Intel Xeon).", "r²SCAN single point with independent-particle optics (20 atoms, 60 k-points, 30-point k-mesh for the optics, 207 bands, k·p interpolation between the k-points): 1.7 min on 4 vCPUs (Intel Xeon).", "r²SCAN single point with independent-particle optics (20 atoms, 60 k-points, 1 k-point for the optics, 75 empty bands): 42 s on 4 vCPUs (Intel Xeon).", "Together these used 22 vCPU-minutes."]}}